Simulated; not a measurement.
{"formula": "CsCN3O6", "space_group": "P2_1/c", "property": "surface energy and band edges", "of": {"face": "(0 0 1)", "termination": "O, with half a plane of O at 0.54 Å, N at 0.69 Å and CsC at 1.62 Å beneath it as cut"}, "method": {"name": "r²SCAN on a slab", "program": "dft"}, "notes": ["The cut isn't flat, but goes round some atoms.", "The cut breaks 14.6 Cs–O (3.18 to 3.46 Å) bonds per nm², for the two new faces together.", "The slab is bare and stoichiometric. A learned potential (PET-OMat) chose its cut and starting positions, from which r²SCAN relaxed it, with its middle held.", "The remaining notes are on the crystal's structure and ground state.", "The gap in r²SCAN is typically 20 to 30% too narrow, by our tests."], "caution": "Some of these results are doubtful; see the notes after them.", "values": {"surface_energy_J_per_m2": null, "ionisation_energy_eV": null, "electron_affinity_eV": null}, "structure": {"cell": {"a": 8.147, "b": 8.396, "c": 11.494, "beta": 124.97}, "sites": [["Cs", "4e", 0.1216, 0.1204, 0.3842], ["C", "4e", 0.4, 0.6006, 0.6213], ["N", "4e", 0.2766, 0.5173, 0.6522], ["N", "4e", 0.3178, 0.7207, 0.519], ["N", "4e", 0.4021, 0.0487, 0.8107], ["O", "4e", 0.1332, 0.7394, 0.4463], ["O", "4e", 0.1526, 0.5926, 0.6586], ["O", "4e", 0.301, 0.1275, 0.1714], ["O", "4e", 0.3101, 0.0731, 0.865], ["O", "4e", 0.3242, 0.5204, 0.1951], ["O", "4e", 0.4289, 0.6958, 1.0034]], "relaxed_in": "r²SCAN", "starting_structure": "a measured one from the Crystallography Open Database", "slab": {"atoms": 132, "thickness_A": 28.3, "surface_cell": {"a": 8.15, "b": 8.4, "gamma": 90.0}}}, "ground_state": {"method": "r²SCAN", "program": "dft", "energy_above_hull_meV_per_atom": 473, "magnetic_order": "none"}, "notes_on_the_results": {"notes": ["More than 3.5 Å below the face, neighbouring atoms move 0.5 Å against each other as the slab relaxes, so it may no longer be a piece of this crystal. So its figures are unreliable, and none is given as a value."], "on_the_method": {"known_error": "None applies, since it gives no value."}}, "run_times": {"this_property": ["The learned potential PET-OMat, first guess at the structure, which DFT may not use (44 atoms): 17 s on 4 vCPUs (AMD EPYC).", "The learned potential PET-OMat, screening and relaxations of candidate slabs, 4 runs: from 3.0 min (at most 128 atoms, 1 face) to 13 min (at most 200 atoms, 6 faces) on 16 vCPUs (Intel Xeon), summing to 31 min.", "r²SCAN relaxation in a fixed cell, 6 runs (4 k-points, cell with vacuum): from 30 s (88 atoms, 6 steps) to 81 s (132 atoms, 7 steps) on 16 vCPUs (AMD EPYC), summing to 6.0 min.", "r²SCAN single point, 10 runs: from 8 s (44 atoms, 3×3×3 k-mesh) to 51 s (132 atoms, 9 k-points, cell with vacuum) on 16 vCPUs (AMD EPYC), summing to 4.4 min.", "r²SCAN single point with band energies, 3 runs: from 14 s (44 atoms, 3×3×3 k-mesh, bands at 1 k-point) to 2.6 min (132 atoms, 9 k-points, bands at 20 k-points, cell with vacuum) on 16 vCPUs, summing to 4.8 min.", "r²SCAN single point with band energies (44 atoms, 12 k-points, bands at 1 k-point): 15 s on 4 vCPUs (AMD EPYC).", "HSE06 single point with band energies (44 atoms, 3×3×3 k-mesh, bands at 3 k-points): 35 s on 32 vCPUs (AMD EPYC).", "HSE06 single point (88 atoms, 4 k-points, cell with vacuum): 85 s on 16 vCPUs (AMD EPYC).", "Together these used 13 vCPU-hours.", "These runs were for 4 cuts of its faces together."]}}